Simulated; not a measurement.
{"material": "amorphous Al₀.₅Ga₀.₅O₀.₉₁N₀.₃₉ on monolayer WS₂", "family": "amorphous insulators on monolayer channels", "design": {"channel": "WS2", "host": "Al", "guest": "Ga", "share": 0.5, "nitrogen": 0.3}, "what": "one periodic stack of amorphous Al₀.₅Ga₀.₅O₀.₉₁N₀.₃₉ and monolayer WS₂, with two interfaces", "formula": "Al31Ga31W12H8N26O58S24", "method": "A stack is periodic, with one perfect trigonal prismatic sheet of 12 formula units between the two faces of a film of the insulator. The film was melted and quenched alone by the learned potential PET-MAD, with every mass set to 25 u, and four hydrogens on each face, which extra anions balance (two H₂O in an oxide). Restraints kept it within 21 Å, the anions apart, and each hydrogen on an anion near its face. That potential, with D3's dispersion, laid the sheet on the film and set the stack's height. Then r²SCAN+rVV10 relaxed its atoms for up to about eight steps at Γ, and r²SCAN at one other k-point lined up the sheet and the film's middle by the potentials at their atoms. The insulator's edges are medians over 6 cells of the glass alone, which PET-MAD quenched and r²SCAN relaxed. They are from PBE0 with 1/ε∞ of exact exchange, in one snapshot of PET-MAD's zero-point and 300 K vibrations. The sheet is cut from the 2H crystal, as r²SCAN+rVV10 relaxes that. Its edges are the free sheet's in HSE06, each moved as spin–orbit coupling moves r²SCAN's. The code is our DFT code, but for the crystal, the spin–orbit shifts and the glass's ε∞, which are VASP's.", "check_against_measurements": {"summary": "This method failed its check, against 20 barriers for holes by photoemission on MoS₂ and WS₂ of one or more layers. A change of insulator was 1.31 eV off (root mean square), where 0.5 was allowed and predicting no change gives 1.28. The values were 1.0 eV off, and the worst, one each of TiO₂ and ZnO, 2.5 eV. Three changes of channel on silica were 0.95 eV off, against 0.57. Six conduction edges by internal photoemission were from 0.4 eV too low to 1.4 eV too high. These figures are from before hydrogen was tethered to the anions in the melt. The channel's gap, which the barrier for electrons subtracts, is unchecked, as are the density, the permittivity and the bonds.", "properties": {}}, "caveats": ["The barriers rest on the dipoles of the film's faces, which the potential and the assumed amount of hydrogen set, and the standard errors leave that out. The potential feels no long-range field, and nothing keeps a film unpolarised. So a stack's barriers are for the film's middle, between faces whose own can differ by 2 eV. An insulator that is grown on a sheet may meet it quite differently, and its screening of the sheet's gap isn't included.", "A stack has a gap if r²SCAN gives it over 0.3 eV at its one k-point. The others are averaged in, and the mean is unsound if they are the majority.", "By our own rule, a cell is partly crystallised if its cations' strongest Bragg peak is over half a perfect crystal's. Glassy ones have 0.15 to 0.4 of it, and some lie between.", "The hybrid's gaps of these glasses can miss those of real films by about 2 eV either way. Silica's is 9.9 eV against a measured 8.9 (Afanas'ev and Stesmans, 2000).", "The quick quench leaves defects in some films, such as molecules of water, or silicon with under four anions."], "against_photoemission": "This very pair wasn't compared. In the check's Al₂O₃ on monolayer WS₂, the barrier for holes is 0.32 eV above one group's measured value. Nitrogen moves the valence edge, and this design may miss by another amount.", "this_stack": {"electron_barrier_ev": 0.47, "hole_barrier_ev": 1.714, "r2scan_gap_at_one_k_point_ev": 1.55}, "mean_of_all_stacks": {"electron_barrier_ev": 0.538, "hole_barrier_ev": 1.65, "percent_with_a_gap": 100.0}, "partly_crystallised": false, "strongest_bragg_peak_of_the_cations": 0.203, "closest_pair_across_without_hydrogen": {"atoms": "S–O", "angstrom": 2.88}, "hydrogens_on_no_anion": 0, "oxygens_with_two_or_more_hydrogens": 0, "quench_ps": 15.0, "structure_from_learned_potential": {"lattice_angstrom": [[10.97, 0.0, 0.0], [-5.485, 9.5, 0.0], [0.0, 0.0, 25.641]], "sites_fractional": [["W", 0.1657, 0.6643, 0.0518], ["S", 0.8302, 0.3294, 0.9913], ["S", 0.8319, 0.3306, 0.1118], ["W", 0.3307, 0.9966, 0.0508], ["S", 0.9979, 0.6651, 0.9922], ["S", 0.9981, 0.6641, 0.1126], ["W", 0.1647, 0.1634, 0.0512], ["S", 0.832, 0.8304, 0.9899], ["S", 0.8295, 0.8297, 0.1119], ["W", 0.3316, 0.4965, 0.0507], ["S", 0.9981, 0.164, 0.9903], ["S", 0.9973, 0.1633, 0.112], ["W", 0.4979, 0.8314, 0.0503], ["S", 0.1648, 0.4969, 0.9911], ["S", 0.1657, 0.4972, 0.1122], ["W", 0.4975, 0.3303, 0.0507], ["S", 0.164, 0.9968, 0.9901], ["S", 0.1652, 0.9977, 0.1124], ["W", 0.6653, 0.6634, 0.0502], ["S", 0.3307, 0.3299, 0.99], ["S", 0.3318, 0.331, 0.1119], ["W", 0.8307, 0.9966, 0.0509], ["S", 0.4976, 0.6635, 0.9892], ["S", 0.4996, 0.6657, 0.1101], ["W", 0.6632, 0.1627, 0.0514], ["S", 0.3298, 0.8292, 0.9898], ["S", 0.3329, 0.8315, 0.1121], ["W", 0.8304, 0.4968, 0.0519], ["S", 0.4977, 0.1636, 0.9898], ["S", 0.4965, 0.164, 0.1116], ["W", 0.9979, 0.8319, 0.0518], ["S", 0.6657, 0.4963, 0.99], ["S", 0.6633, 0.4971, 0.112], ["W", 0.9982, 0.3301, 0.0514], ["S", 0.6647, 0.9977, 0.9897], ["S", 0.6638, 0.9964, 0.1119], ["O", 0.4729, 0.6653, 0.4145], ["N", 0.9982, 0.1916, 0.6444], ["Al", 0.426, 0.1513, 0.7546], ["N", 0.4859, 0.5114, 0.5081], ["Ga", 0.3925, 0.1644, 0.6323], ["O", 0.1573, 0.2472, 0.5229], ["O", 0.3217, 0.9654, 0.7542], ["O", 0.9684, 0.33, 0.4819], ["Ga", 0.6442, 0.4993, 0.4766], ["O", 0.4849, 0.3253, 0.585], ["O", 0.5944, 0.6505, 0.608], ["Al", 0.083, 0.7332, 0.3934], ["Al", 0.0015, 0.1195, 0.4911], ["N", 0.5742, 0.2985, 0.4697], ["O", 0.4959, 0.0918, 0.2994], ["Ga", 0.918, 0.1244, 0.8136], ["O", 0.4529, 0.3188, 0.2594], ["Ga", 0.9421, 0.3402, 0.6526], ["O", 0.7569, 0.8464, 0.3705], ["O", 0.2427, 0.6901, 0.7684], ["O", 0.9948, 0.4944, 0.9008], ["O", 0.03, 0.7177, 0.7539], ["O", 0.2846, 0.6197, 0.3085], ["O", 0.6713, 0.0247, 0.4197], ["Al", 0.9745, 0.8412, 0.7663], ["Ga", 0.0525, 0.5528, 0.7424], ["Ga", 0.2885, 0.5517, 0.6577], ["N", 0.3913, 0.5556, 0.2257], ["O", 0.1187, 0.949, 0.8068], ["N", 0.6614, 0.8191, 0.5208], ["Al", 0.4571, 0.7127, 0.2786], ["Ga", 0.3193, 0.8703, 0.5793], ["N", 0.7997, 0.3011, 0.595], ["O", 0.9618, 0.0713, 0.4279], ["N", 0.371, 0.7279, 0.5972], ["O", 0.677, 0.133, 0.5021], ["Ga", 0.7657, 0.4601, 0.6903], ["N", 0.6794, 0.5509, 0.4068], ["O", 0.0275, 0.9916, 0.3283], ["O", 0.2982, 0.3269, 0.4259], ["Al", 0.068, 0.6524, 0.6356], ["Al", 0.0269, 0.68, 0.5095], ["Al", 0.4394, 0.59, 0.8619], ["Al", 0.5636, 0.7915, 0.5867], ["Al", 0.3952, 0.6825, 0.7567], ["N", 0.8253, 0.6194, 0.5238], ["O", 0.8245, 0.7965, 0.8003], ["N", 0.636, 0.1854, 0.2169], ["O", 0.9895, 0.4001, 0.2955], ["O", 0.5211, 0.7014, 0.8063], ["Al", 0.4089, 0.4419, 0.2759], ["N", 0.4578, 0.07, 0.5754], ["O", 0.6219, 0.4905, 0.674], ["N", 0.2605, 0.5448, 0.4905], ["Al", 0.6364, 0.1765, 0.4372], ["O", 0.5919, 0.2032, 0.775], ["Ga", 0.6211, 0.1121, 0.6142], ["Al", 0.4637, 0.6693, 0.4838], ["Al", 0.4768, 0.2112, 0.5301], ["Ga", 0.75, 0.205, 0.7595], ["O", 0.9869, 0.7147, 0.2496], ["Al", 0.8644, 0.3961, 0.8518], ["Ga", 0.5548, 0.3919, 0.8374], ["N", 0.1021, 0.5252, 0.6722], ["Al", 0.1755, 0.1254, 0.8178], ["O", 0.8745, 0.8565, 0.6135], ["O", 0.2305, 0.3394, 0.3049], ["O", 0.3125, 0.1346, 0.4964], ["N", 0.8168, 0.2113, 0.8348], ["Ga", 0.9272, 0.5489, 0.2836], ["Al", 0.8438, 0.2475, 0.5294], ["N", 0.3728, 0.2128, 0.8187], ["Al", 0.0964, 0.4849, 0.4513], ["Ga", 0.6131, 0.654, 0.3752], ["Al", 0.4711, 0.4826, 0.5785], ["O", 0.5087, 0.4925, 0.8816], ["Al", 0.1466, 0.5971, 0.8563], ["O", 0.9954, 0.9579, 0.5188], ["N", 0.7398, 0.3986, 0.2992], ["O", 0.1682, 0.4938, 0.3891], ["O", 0.9543, 0.6012, 0.3532], ["Al", 0.1533, 0.4461, 0.3237], ["O", 0.0132, 0.4806, 0.8087], ["N", 0.0497, 0.5835, 0.5673], ["O", 0.0453, 0.1197, 0.8645], ["O", 0.1937, 0.058, 0.256], ["Ga", 0.8074, 0.2716, 0.3222], ["Ga", 0.3613, 0.9043, 0.6931], ["Ga", 0.6696, 0.9147, 0.7009], ["O", 0.0869, 0.1852, 0.7737], ["O", 0.4987, 0.8294, 0.3392], ["O", 0.0168, 0.8363, 0.4188], ["O", 0.443, 0.0491, 0.4206], ["Al", 0.1935, 0.827, 0.7953], ["N", 0.8483, 0.3623, 0.7149], ["O", 0.499, 0.0936, 0.6742], ["Al", 0.3436, 0.683, 0.3756], ["Ga", 0.0786, 0.8751, 0.2868], ["N", 0.3708, 0.5351, 0.7178], ["O", 0.6948, 0.7546, 0.7075], ["Al", 0.738, 0.6806, 0.6506], ["O", 0.265, 0.7699, 0.4084], ["Ga", 0.8573, 0.0257, 0.6061], ["Ga", 0.3335, 0.8891, 0.4648], ["N", 0.8077, 0.0625, 0.7441], ["O", 0.1932, 0.8568, 0.3347], ["O", 0.7166, 0.4061, 0.8589], ["Ga", 0.4621, 0.4342, 0.7166], ["N", 0.669, 0.9616, 0.6276], ["O", 0.5895, 0.5003, 0.7747], ["Ga", 0.7625, 0.4701, 0.371], ["Ga", 0.8428, 0.5023, 0.579], ["O", 0.4805, 0.8397, 0.7176], ["Al", 0.6629, 0.6872, 0.7749], ["Al", 0.6732, 0.9485, 0.3603], ["Ga", 0.0807, 0.9254, 0.6451], ["Ga", 0.1646, 0.2457, 0.5979], ["Al", 0.172, 0.0082, 0.5323], ["Al", 0.6493, 0.9612, 0.4845], ["O", 0.0089, 0.9486, 0.7077], ["O", 0.8784, 0.1066, 0.541], ["Ga", 0.9892, 0.1115, 0.7113], ["O", 0.7447, 0.0837, 0.3113], ["Ga", 0.2202, 0.5642, 0.5589], ["Al", 0.9426, 0.9302, 0.3913], ["Al", 0.5761, 0.2662, 0.2655], ["O", 0.4629, 0.844, 0.4905], ["Ga", 0.8194, 0.7919, 0.5334], ["N", 0.8784, 0.6155, 0.645], ["Ga", 0.1978, 0.1599, 0.3192], ["O", 0.031, 0.6042, 0.4507], ["O", 0.3289, 0.1559, 0.3625], ["N", 0.2886, 0.4408, 0.6011], ["Ga", 0.5999, 0.0274, 0.2545], ["O", 0.5257, 0.6009, 0.3102], ["N", 0.1981, 0.087, 0.6041], ["N", 0.1985, 0.8541, 0.5196], ["N", 0.2021, 0.8402, 0.6454], ["Al", 0.2953, 0.3944, 0.4857], ["O", 0.2743, 0.5551, 0.8687], ["O", 0.5398, 0.8519, 0.2352], ["Ga", 0.3915, 0.2314, 0.4303], ["Ga", 0.3665, 0.0086, 0.3511], ["O", 0.7608, 0.2991, 0.3915], ["O", 0.1875, 0.7696, 0.8582], ["O", 0.3828, 0.2399, 0.7038], ["H", 0.7154, 0.2301, 0.1909], ["H", 0.2818, 0.093, 0.2376], ["H", 0.298, 0.5259, 0.208], ["H", 0.4624, 0.5859, 0.1963], ["H", 0.0249, 0.0943, 0.9009], ["H", 0.3854, 0.1478, 0.8444], ["H", 0.9752, 0.5495, 0.9254], ["H", 0.7241, 0.1397, 0.8517]]}, "structure_after_r2scan": {"lattice_angstrom": [[10.97, 0.0, 0.0], [-5.485, 9.5, 0.0], [0.0, 0.0, 25.641]], "sites_fractional": [["W", 0.1644, 0.6858, 0.0513], ["S", 0.8278, 0.3493, 0.9912], ["S", 0.83, 0.3521, 0.1122], ["W", 0.3301, 0.0188, 0.0505], ["S", 0.9971, 0.6861, 0.9907], ["S", 0.9971, 0.6863, 0.1123], ["W", 0.1635, 0.1856, 0.0507], ["S", 0.8313, 0.8534, 0.9889], ["S", 0.8296, 0.8518, 0.1117], ["W", 0.331, 0.5185, 0.0507], ["S", 0.9968, 0.1866, 0.9897], ["S", 0.9965, 0.1845, 0.1122], ["W", 0.4969, 0.8528, 0.0502], ["S", 0.1646, 0.5186, 0.9909], ["S", 0.1648, 0.5191, 0.1126], ["W", 0.4968, 0.352, 0.0502], ["S", 0.1634, 0.0193, 0.9893], ["S", 0.1637, 0.019, 0.1119], ["W", 0.6646, 0.6855, 0.0498], ["S", 0.3296, 0.3516, 0.9892], ["S", 0.3306, 0.3516, 0.1118], ["W", 0.8298, 0.0188, 0.0506], ["S", 0.4968, 0.6852, 0.9886], ["S", 0.4991, 0.6873, 0.1105], ["W", 0.6616, 0.1841, 0.0514], ["S", 0.3294, 0.8516, 0.9893], ["S", 0.3315, 0.8532, 0.1122], ["W", 0.8296, 0.5187, 0.0513], ["S", 0.4968, 0.1851, 0.9891], ["S", 0.4953, 0.1855, 0.1119], ["W", 0.9968, 0.8529, 0.0508], ["S", 0.6648, 0.5181, 0.9892], ["S", 0.6625, 0.5189, 0.1119], ["W", 0.9971, 0.3521, 0.0514], ["S", 0.6635, 0.0196, 0.9893], ["S", 0.6628, 0.0176, 0.112], ["O", 0.4739, 0.6613, 0.4143], ["N", 0.9989, 0.1872, 0.6452], ["Al", 0.4257, 0.1485, 0.7552], ["N", 0.486, 0.5073, 0.5083], ["Ga", 0.3939, 0.1601, 0.6324], ["O", 0.158, 0.2422, 0.523], ["O", 0.3229, 0.9627, 0.7543], ["O", 0.9672, 0.3323, 0.4835], ["Ga", 0.6436, 0.4939, 0.4763], ["O", 0.4872, 0.3212, 0.5853], ["O", 0.596, 0.6456, 0.6081], ["Al", 0.0838, 0.73, 0.3926], ["Al", 0.0027, 0.1098, 0.4922], ["N", 0.5767, 0.2936, 0.4704], ["O", 0.4963, 0.0861, 0.2993], ["Ga", 0.9128, 0.1132, 0.814], ["O", 0.4518, 0.3119, 0.2601], ["Ga", 0.943, 0.335, 0.6531], ["O", 0.7578, 0.8422, 0.3705], ["O", 0.2425, 0.6886, 0.7658], ["O", 0.9929, 0.4983, 0.9013], ["O", 0.0269, 0.7119, 0.754], ["O", 0.2855, 0.6142, 0.3082], ["O", 0.6692, 0.0177, 0.4192], ["Al", 0.9727, 0.836, 0.7668], ["Ga", 0.0517, 0.5471, 0.7426], ["Ga", 0.2897, 0.5494, 0.6575], ["N", 0.3928, 0.5506, 0.2251], ["O", 0.1181, 0.943, 0.8065], ["N", 0.6632, 0.8147, 0.5208], ["Al", 0.4576, 0.7077, 0.2778], ["Ga", 0.3203, 0.865, 0.5796], ["N", 0.8002, 0.2948, 0.5957], ["O", 0.9611, 0.0656, 0.4289], ["N", 0.3717, 0.7222, 0.5976], ["O", 0.6777, 0.1253, 0.5026], ["Ga", 0.7652, 0.4529, 0.691], ["N", 0.6757, 0.5427, 0.4064], ["O", 0.0286, 0.988, 0.3282], ["O", 0.3012, 0.3217, 0.426], ["Al", 0.0683, 0.6476, 0.636], ["Al", 0.0274, 0.6751, 0.5095], ["Al", 0.4367, 0.5836, 0.8607], ["Al", 0.5649, 0.7868, 0.5866], ["Al", 0.395, 0.6796, 0.7566], ["N", 0.8265, 0.614, 0.5241], ["O", 0.8235, 0.7953, 0.801], ["N", 0.6357, 0.1802, 0.2162], ["O", 0.9903, 0.3958, 0.2953], ["O", 0.5203, 0.6985, 0.8064], ["Al", 0.4098, 0.4371, 0.2757], ["N", 0.4585, 0.0649, 0.5759], ["O", 0.6222, 0.4847, 0.6748], ["N", 0.2609, 0.5399, 0.49], ["Al", 0.6378, 0.1712, 0.4373], ["O", 0.5929, 0.2036, 0.7744], ["Ga", 0.6224, 0.1072, 0.6144], ["Al", 0.4634, 0.6638, 0.4833], ["Al", 0.4788, 0.2064, 0.5302], ["Ga", 0.7498, 0.2011, 0.7608], ["O", 0.9876, 0.7092, 0.2497], ["Al", 0.865, 0.3928, 0.8524], ["Ga", 0.5543, 0.3871, 0.8378], ["N", 0.1023, 0.5204, 0.6721], ["Al", 0.1729, 0.1189, 0.8183], ["O", 0.8765, 0.852, 0.6143], ["O", 0.232, 0.3353, 0.3051], ["O", 0.3142, 0.1296, 0.4972], ["N", 0.8173, 0.2071, 0.8357], ["Ga", 0.9281, 0.5437, 0.2838], ["Al", 0.8439, 0.2409, 0.5298], ["N", 0.3709, 0.2078, 0.8199], ["Al", 0.0964, 0.4815, 0.4508], ["Ga", 0.6137, 0.6492, 0.3745], ["Al", 0.4714, 0.4772, 0.5787], ["O", 0.5105, 0.4914, 0.8812], ["Al", 0.1457, 0.594, 0.8577], ["O", 0.9973, 0.9513, 0.5199], ["N", 0.7405, 0.3932, 0.2989], ["O", 0.1687, 0.4896, 0.389], ["O", 0.9539, 0.5961, 0.3536], ["Al", 0.1538, 0.4412, 0.3236], ["O", 0.0147, 0.4772, 0.8095], ["N", 0.0508, 0.5788, 0.5677], ["O", 0.0335, 0.0969, 0.8649], ["O", 0.1955, 0.0531, 0.2558], ["Ga", 0.8076, 0.2666, 0.3217], ["Ga", 0.3624, 0.9004, 0.6936], ["Ga", 0.671, 0.9096, 0.7011], ["O", 0.0865, 0.1832, 0.7752], ["O", 0.4992, 0.8248, 0.3386], ["O", 0.018, 0.8335, 0.4184], ["O", 0.4436, 0.0453, 0.4212], ["Al", 0.1936, 0.8225, 0.7943], ["N", 0.8507, 0.3578, 0.7158], ["O", 0.5006, 0.0899, 0.6745], ["Al", 0.3446, 0.6786, 0.3749], ["Ga", 0.0787, 0.8709, 0.2863], ["N", 0.3702, 0.5311, 0.7181], ["O", 0.6958, 0.7491, 0.7079], ["Al", 0.7385, 0.6741, 0.6509], ["O", 0.2669, 0.767, 0.4076], ["Ga", 0.8594, 0.021, 0.6069], ["Ga", 0.3336, 0.8835, 0.4646], ["N", 0.8078, 0.0582, 0.7446], ["O", 0.1926, 0.8516, 0.3343], ["O", 0.7169, 0.4027, 0.8588], ["Ga", 0.4623, 0.4306, 0.7168], ["N", 0.6707, 0.9565, 0.6278], ["O", 0.5886, 0.4964, 0.7751], ["Ga", 0.7621, 0.4639, 0.3709], ["Ga", 0.8438, 0.4962, 0.5791], ["O", 0.4831, 0.8374, 0.7181], ["Al", 0.6622, 0.6831, 0.7756], ["Al", 0.6735, 0.9437, 0.3595], ["Ga", 0.0823, 0.9227, 0.6462], ["Ga", 0.1651, 0.2411, 0.5982], ["Al", 0.1746, 0.0031, 0.533], ["Al", 0.6478, 0.9539, 0.4837], ["O", 0.0099, 0.9463, 0.7087], ["O", 0.8827, 0.1033, 0.542], ["Ga", 0.9904, 0.1091, 0.7124], ["O", 0.7455, 0.0787, 0.3109], ["Ga", 0.2202, 0.5587, 0.5584], ["Al", 0.9435, 0.9266, 0.3908], ["Al", 0.5765, 0.2609, 0.2653], ["O", 0.462, 0.8379, 0.4914], ["Ga", 0.8198, 0.7855, 0.5339], ["N", 0.8773, 0.6079, 0.6451], ["Ga", 0.201, 0.1557, 0.3184], ["O", 0.0341, 0.6029, 0.4505], ["O", 0.3293, 0.1491, 0.3626], ["N", 0.2889, 0.4358, 0.6015], ["Ga", 0.5999, 0.023, 0.2541], ["O", 0.5273, 0.597, 0.3096], ["N", 0.1995, 0.0832, 0.6048], ["N", 0.1996, 0.8483, 0.5201], ["N", 0.2023, 0.836, 0.646], ["Al", 0.2954, 0.3887, 0.4853], ["O", 0.2728, 0.5502, 0.8684], ["O", 0.5401, 0.8475, 0.2347], ["Ga", 0.3934, 0.225, 0.4301], ["Ga", 0.3671, 0.0017, 0.3509], ["O", 0.7598, 0.2929, 0.3914], ["O", 0.1919, 0.7674, 0.8571], ["O", 0.3816, 0.2355, 0.7043], ["H", 0.7204, 0.2282, 0.1926], ["H", 0.2836, 0.0878, 0.2374], ["H", 0.2992, 0.5208, 0.2075], ["H", 0.4644, 0.581, 0.1958], ["H", 0.9992, 0.0267, 0.8922], ["H", 0.3827, 0.1419, 0.8454], ["H", 0.9709, 0.5558, 0.9238], ["H", 0.7258, 0.1371, 0.8539]]}, "definitions": "The barrier for holes is the channel's valence edge less the insulator's, and that for electrons is the insulator's conduction edge less the channel's. By our own rule, the glass's valence edge passes over one filled level for every 20 anions, which in oxides usually puts it 0.2 to 0.7 eV under the highest, and with nitrogen can put it further. Its conduction edge passes over up to as many empty levels that are spread over fewer than ten atoms.", "run_times": ["r²SCAN and HSE06 on the channel in our DFT code, 2 runs (3 to 12 atoms): 22 to 28 s each on 16 vCPUs (AMD EPYC, Intel Xeon).", "melt, quench and vibrations of the glass with PET-MAD, 6 runs (129 atoms): 1,003 to 2,839 s each on 4 vCPUs (AMD EPYC, Intel Xeon).", "r²SCAN relaxation of the glass in our DFT code, 6 runs (129 atoms): 113 to 293 s each on 16 vCPUs (AMD EPYC, Intel Xeon).", "levels of the glass in our DFT code, once with HSE06 and twice with dielectric-dependent PBE0, 6 runs (129 atoms): 234 to 451 s each on 16 vCPUs (AMD EPYC).", "melt and quench of the film with PET-MAD, 16 runs (154 atoms): 1,710 to 3,673 s each on 4 vCPUs (AMD EPYC, Intel Xeon).", "relaxation of the sheet on the film with PET-MAD and D3, 16 runs (190 atoms): 431 to 1,202 s each on 4 vCPUs (AMD EPYC, Intel Xeon).", "r²SCAN+rVV10 relaxation of the stack in our DFT code, 16 runs (190 atoms): 59 to 179 s each on 16 vCPUs (AMD EPYC, Intel Xeon)."]}